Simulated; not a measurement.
{"formula": "Cd5TeS4", "space_group": "R3m", "property": "relaxed structure and formation energy", "method": {"name": "r²SCAN+rVV10", "program": "dft", "known_error": "On compounds with a large volume per atom in our tests, it missed measured formation enthalpies by 0.06 eV per atom and volumes by 1.7% on average. Its competing phases and elements may have used one too. Put on one zero, their energies agreed within 0.13 meV per atom in nine of ten, but about one magnetic run in fifty ended in another state."}, "notes": ["A learned potential took the relaxation's first steps, and DFT finished it. No distortion of lower symmetry was looked for, except any that an order of spins or orbitals brings, so the crystal may be unstable against one.", "The hull is built from a list of measured and predicted phases of these elements, in the same method. Most of those were relaxed by a learned potential and then loosely by DFT, which in a few left the potential's cell as it was.", "A label such as Cd1 counts that element's sites, in the structure's order.", "The formation energy is relative to hcp Cd, trigonal Te and orthorhombic S₈.", "With spin–orbit coupling a gap in r²SCAN+rVV10 is usually too narrow, so it needn't be nearer the real one than the gap without."], "caution": "Some of these results are doubtful; see the notes after them.", "values": {"formation_energy_eV_per_atom": -0.699, "energy_above_hull_meV_per_atom": 33, "cohesive_energy_eV_per_atom": 2.84, "band_gap_eV": 0.15, "gap_is_direct": true, "least_direct_gap_eV": 0.15, "density_g_per_cm3": 5.08, "volume_Å3_per_atom": 26.76, "magnetic_order": "none", "formation_energy_with_spin_orbit_eV_per_atom": -0.696, "band_gap_with_spin_orbit_eV": 0.0, "states_at_fermi_level_with_spin_orbit_per_eV_per_atom": 0.004, "dimensions_of_bonding": 3, "is_polar": true, "nearest_neighbours_Å": {"Cd–S": 2.52, "Cd–Te": 2.74}, "neighbours": {"Cd1": "1 S at 2.52 Å and 3 Te at 2.74 Å [CdSTe₃ tetrahedron, angles 101 to 117°]", "Cd2, Cd3 and Cd5": "4 S at 2.54 to 2.56 Å [CdS₄ tetrahedron]", "Cd4": "3 S at 2.56 Å and 1 Te at 2.81 Å [CdS₃Te tetrahedron]", "Te": "4 Cd (3 at 2.74 and 1 at 2.81 Å)", "S1, S2, S3 and S4": "4 Cd at 2.52 to 2.56 Å"}, "lowest_mixture_of_other_formulas": [{"formula": "CdS", "space_group": "P6_3mc", "share_of_atoms": 0.8, "formation_energy_eV_per_atom": -0.786, "structure_is_from": "the Materials Project"}, {"formula": "CdTe", "space_group": "F-43m", "share_of_atoms": 0.2, "formation_energy_eV_per_atom": -0.517, "structure_is_from": "the Materials Project"}], "energy_above_that_mixture_meV_per_atom": 33}, "measured": ["Measured on CdS0.8Te0.2 (alloy): optical gap 2.0 eV (film, direct allowed transition, Tauc plot).", "Measured on CdS0.8Te0.2 (alloy, wurtzite, P63mc): optical gap 2.0 eV (film, direct allowed transition, optical transmission)."], "structure": {"cell": {"a": 4.226, "c": 51.896}, "sites": [["Cd", "3a", 0, 0, 0], ["Cd", "3a", 0, 0, 0.1909], ["Cd", "3a", 0, 0, 0.3966], ["Cd", "3a", 0, 0, 0.5883], ["Cd", "3a", 0, 0, 0.7938], ["Te", "3a", 0, 0, 0.6425], ["S", "3a", 0, 0, 0.0485], ["S", "3a", 0, 0, 0.2399], ["S", "3a", 0, 0, 0.4456], ["S", "3a", 0, 0, 0.8427]], "relaxed_in": "r²SCAN+rVV10", "before_relaxation": {"source": "a calculated one from the Alexandria database", "space_group": "R3m", "cell": {"a": 4.282, "c": 52.643}, "sites": [["Cd", "3a", 0, 0, 0], ["Cd", "3a", 0, 0, 0.1911], ["Cd", "3a", 0, 0, 0.3968], ["Cd", "3a", 0, 0, 0.5885], ["Cd", "3a", 0, 0, 0.794], ["Te", "3a", 0, 0, 0.6426], ["S", "3a", 0, 0, 0.0484], ["S", "3a", 0, 0, 0.24], ["S", "3a", 0, 0, 0.4456], ["S", "3a", 0, 0, 0.8428]]}}, "notes_on_the_results": {"notes": ["The values with spin–orbit coupling rest on a further run, with no atom moved. All the others leave it out. The states at the Fermi level that it has with the coupling are averaged over about 0.1 eV, and the mesh of k-points doesn't resolve so few.", "With a gap as narrow as this crystal's, r²SCAN+rVV10 can put the wrong valley lowest, as it does in Ge.", "Through its 3 Te and 1 S, Cd1 shares corners with 12 Cd (Cd–S/Te–Cd 101 to 117°). Through their 4 S, Cd2, Cd3 and Cd5 each share corners with 12 Cd (Cd–S–Cd 108 to 111°). Through its 1 Te and 3 S, Cd4 shares corners with 12 Cd (Cd–S/Te–Cd 108 to 117°).", "Another structure of this formula, one from the Materials Project in space group I-4m2, lies 10 meV per atom below the crystal. That structure has a formation energy of −0.709 eV per atom and 26.7 Å³ per atom, and is listed with 10 atoms in its primitive cell. On its own mesh of k-points, that structure's gap is 0.9 eV in r²SCAN+rVV10 (a full calculation, which looks between those k-points, may find it up to 1 eV narrower, or closed).", "No moments survive from a start with parallel spins.", "The band gap is direct, at Γ.", "With spin–orbit coupling it has no gap, as the valence and conduction bands touch.", "In r²SCAN+rVV10, a gap as narrow as this crystal's is often half the real one, or less."]}, "run_times": {"relaxation_and_ground_state": ["The learned potential PET-MAD, first guess at the structure, which DFT may not use (10 atoms): 13 s on 4 vCPUs (AMD EPYC).", "r²SCAN+rVV10 single point, 6 runs (10 atoms): from 8 s (49 k-points, light settings) to 16 s (200 k-points) on 4 vCPUs (AMD EPYC), summing to 74 s.", "r²SCAN+rVV10 relaxation (10 atoms, 100 k-points, 5 steps): 10 s on 16 vCPUs (AMD EPYC).", "r²SCAN+rVV10 single point with band energies (10 atoms, 121 k-points, bands at 60 k-points): 13 s on 16 vCPUs (AMD EPYC).", "r²SCAN+rVV10 single point with band energies (10 atoms, 121 k-points, bands at 3 k-points): 9 s on 4 vCPUs (AMD EPYC).", "r²SCAN+rVV10+SOC single point with band energies (10 atoms, 49 k-points, bands at 8 k-points): 12 s on 16 vCPUs (AMD EPYC).", "r²SCAN+rVV10+SOC single point with density of states (10 atoms, 100 k-points, 800-point k-mesh for the density of states): 71 s on 16 vCPUs (AMD EPYC).", "Together these used 35 vCPU-minutes."]}}